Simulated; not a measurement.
{"formula": "C16H13N3S2", "space_group": "P2_1", "property": "relaxed structure and formation energy", "method": {"name": "r²SCAN+rVV10", "program": "dft", "known_error": "On molecular and organic crystals with hydrogen in our tests, none with a Hubbard U, it put 14 formation energies 0.1 eV per atom below their measured enthalpies, and made volumes 5% too small, on average. Its competing phases and elements may have used any of our builds. Put on one zero, their energies agreed within 0.13 meV per atom in nine of ten, but about one magnetic run in fifty ended in another state."}, "notes": ["The hull is built from a list of measured and predicted phases of these elements, in the same method. Most of those were relaxed by a learned potential and then loosely by DFT, which in a few left the potential's cell as it was.", "The formation energy leaves out zero-point energy, which matters with so much hydrogen, and in our tests those of compounds rich in N–H bonds lay 0.06 to 0.19 eV per atom below their measured enthalpies.", "The cohesive energy is relative to free atoms, and not to free molecules.", "An organic compound can lie far above the hull and still keep, since its bonds change only over high barriers.", "The groups are judged by their atoms' distances, and leave out bonds to metals.", "A label such as C1 counts that element's sites, in the structure's order.", "The formation energy is relative to graphite, H₂ molecules, N₂ molecules and orthorhombic S₈.", "Our list of phases has no other structure of this formula, so none was compared.", "In a crystal of molecules, the gap in r²SCAN+rVV10 was typically 35 to 45% narrower than by G₀W₀ in our tests."], "values": {"formation_energy_eV_per_atom": 0.011, "energy_above_hull_meV_per_atom": 204, "cohesive_energy_eV_per_atom": 5.11, "band_gap_eV": 3.24, "gap_is_direct": true, "least_direct_gap_eV": 3.24, "density_g_per_cm3": 1.51, "volume_Å3_per_atom": 10.05, "magnetic_order": "none", "covalent_groups_of_non_metals_per_formula_unit": {"C16H13N3S2": 1}, "dimensions_of_bonding": 0, "is_polar": true, "nearest_neighbours_Å": {"H–N": 1.02, "C–H": 1.08, "C–N": 1.29, "C–C": 1.38, "C–S": 1.73}, "neighbours": {"C1, C2, C3, C4, C7, C8, C11 and C15": "1 H at 1.08 Å and 2 C at 1.38 to 1.40 Å (C–C–C 118 to 121°)", "C5 and C6": "2 C at 1.39 to 1.42 Å (121° apart) and 1 S at 1.73 Å", "C9 and C12": "1 N at 1.38 Å and 2 C at 1.40 to 1.42 Å", "C10 and C13": "1 N at 1.29 to 1.30 Å, 1 C at 1.49 Å (N–C–C 125°) and 1 S at 1.76 Å", "C14 and C16": "2 H at 1.10 Å (106 to 107° apart), 1 N at 1.45 Å and 1 C at 1.49 Å (N–C–C 110 to 111°)", "H1, H2, H3, H4, H5, H6, H7, H8, H9, H11, H12 and H13": "1 C at 1.08 to 1.10 Å", "H10": "1 N at 1.02 Å, facing 1 N at 2.21 Å (N–H···N 173°)", "N1 and N3": "2 C at 1.29 to 1.38 Å (111° apart)", "N2": "1 H at 1.02 Å and 2 C at 1.45 Å (C–N–C 113°)", "S1 and S2": "2 C at 1.73 to 1.76 Å (89° apart)"}, "lowest_mixture_of_other_formulas": [{"formula": "C", "share_of_atoms": 0.463}, {"formula": "(NH4)2S", "space_group": "Fm-3m", "share_of_atoms": 0.445, "formation_energy_eV_per_atom": -0.377, "structure_is_from": "OQMD"}, {"formula": "(NH4)2S5", "space_group": "P2_1/c", "share_of_atoms": 0.055, "formation_energy_eV_per_atom": -0.3, "structure_is_from": "the Materials Project"}, {"formula": "CH4", "space_group": "I-43m", "share_of_atoms": 0.037, "formation_energy_eV_per_atom": -0.258, "structure_is_from": "the Materials Project"}], "energy_above_that_mixture_meV_per_atom": 204}, "structure": {"cell": {"a": 7.42, "b": 5.811, "c": 16.033, "beta": 98.52}, "sites": [["C", "2a", 0.121, 0.0191, 0.0963], ["C", "2a", 0.1417, 0.7537, 0.6669], ["C", "2a", 0.1583, 0.0645, 0.0156], ["C", "2a", 0.1708, 0.7071, 0.7527], ["C", "2a", 0.1944, 0.5877, 0.6126], ["C", "2a", 0.1925, 0.8201, 0.1365], ["C", "2a", 0.2503, 0.5, 0.7841], ["C", "2a", 0.2653, 0.9142, 0.9757], ["C", "2a", 0.2757, 0.3785, 0.6436], ["C", "2a", 0.2843, 0.3232, 0.5081], ["C", "2a", 0.3028, 0.3348, 0.7303], ["C", "2a", 0.3036, 0.6687, 0.0972], ["C", "2a", 0.3092, 0.4818, 0.217], ["C", "2a", 0.3172, 0.2134, 0.4277], ["C", "2a", 0.3389, 0.7169, 0.0158], ["C", "2a", 0.3414, 0.2972, 0.2818], ["H", "2a", 0.0382, 0.1371, 0.1264], ["H", "2a", 0.0809, 0.9148, 0.6432], ["H", "2a", 0.1048, 0.2203, 0.9841], ["H", "2a", 0.1318, 0.8358, 0.7955], ["H", "2a", 0.1994, 0.1054, 0.4037], ["H", "2a", 0.2718, 0.4692, 0.8516], ["H", "2a", 0.2308, 0.1713, 0.2687], ["H", "2a", 0.2975, 0.9552, 0.9137], ["H", "2a", 0.3643, 0.1742, 0.7543], ["H", "2a", 0.4491, 0.4874, 0.3843], ["H", "2a", 0.425, 0.6026, 0.9858], ["H", "2a", 0.4343, 0.0965, 0.4417], ["H", "2a", 0.4676, 0.2062, 0.2743], ["N", "2a", 0.3258, 0.234, 0.5825], ["N", "2a", 0.3358, 0.3895, 0.3655], ["N", "2a", 0.3686, 0.4807, 0.1451], ["S", "2a", 0.1697, 0.7146, 0.2356], ["S", "2a", 0.1814, 0.596, 0.5038]], "relaxed_in": "r²SCAN+rVV10", "before_relaxation": {"source": "a measured one from the Crystallography Open Database", "space_group": "P2_1", "cell": {"a": 7.848, "b": 5.804, "c": 16.155, "beta": 97.91}, "sites": [["C", "2a", 0.1213, 0, 0.092], ["C", "2a", 0.1334, 0.7382, 0.6658], ["C", "2a", 0.1602, 0.046, 0.0128], ["C", "2a", 0.1634, 0.6922, 0.7505], ["C", "2a", 0.1898, 0.5764, 0.6117], ["C", "2a", 0.194, 0.8065, 0.1337], ["C", "2a", 0.2453, 0.4918, 0.7805], ["C", "2a", 0.2688, 0.9018, 0.9758], ["C", "2a", 0.275, 0.3743, 0.642], ["C", "2a", 0.2869, 0.3227, 0.5076], ["C", "2a", 0.3021, 0.3304, 0.7274], ["C", "2a", 0.3057, 0.663, 0.0971], ["C", "2a", 0.3125, 0.4815, 0.2171], ["C", "2a", 0.3252, 0.2168, 0.428], ["C", "2a", 0.3417, 0.7097, 0.0168], ["C", "2a", 0.3518, 0.3019, 0.2831], ["H", "2a", 0.0482, 0.0961, 0.1168], ["H", "2a", 0.0775, 0.8722, 0.6456], ["H", "2a", 0.1131, 0.1748, 0.984], ["H", "2a", 0.1279, 0.7976, 0.788], ["H", "2a", 0.2355, 0.1075, 0.4078], ["H", "2a", 0.2626, 0.4649, 0.8378], ["H", "2a", 0.2734, 0.1732, 0.2712], ["H", "2a", 0.293, 0.9353, 0.9224], ["H", "2a", 0.3569, 0.1963, 0.7483], ["H", "2a", 0.413, 0.4878, 0.3796], ["H", "2a", 0.4135, 0.6134, 0.9912], ["H", "2a", 0.4335, 0.1342, 0.438], ["H", "2a", 0.468, 0.2454, 0.2827], ["N", "2a", 0.3295, 0.2339, 0.5806], ["N", "2a", 0.3353, 0.3947, 0.3654], ["N", "2a", 0.3732, 0.4792, 0.1468], ["S", "2a", 0.1713, 0.704, 0.2327], ["S", "2a", 0.1786, 0.587, 0.5038]]}}, "measured": ["Measured at 298 K: a = 7.848 Å, b = 5.804 Å, c = 16.155 Å and β = 97.91° (Zhang et al., Acta Crystallographica E, 2009; COD 2222421). The relaxed volume is 6.2% smaller. In the measured cell, the relaxed fractional coordinates put every atom but H within 0.11 Å of its measured place, and every H within 0.34 Å. A measured place of H is often rough, above all where it was found with X-rays, which hardly see H and put it too near the atom that it is bonded to."], "notes_on_the_results": {"notes": ["DFT reaches this structure both by itself and after a learned potential has taken the relaxation's first steps. No distortion of lower symmetry was looked for, except any that an order of spins or orbitals brings, so the crystal may be unstable against one.", "Its volume ends 6% smaller than in the measured structure from which it began. The calculation leaves out thermal and zero-point expansion.", "The strongest bonds, judged by their lengths, form separate C₁₆H₁₃N₃S₂ groups, and the shortest contact between those is H–N at 2.21 Å. Between atoms other than H it is N–N at 3.22 Å.", "No moments survive from a start with parallel spins.", "The band gap is direct, at Γ. The valence bands are as high at the zone-boundary point k = (0, 0, 0.5), to within 0.01 eV. Here k is in the reciprocal axes of the conventional cell."]}, "run_times": {"relaxation_and_ground_state": ["The learned potential PET-MAD, first guess at the structure, which DFT may not use (68 atoms): 61 s on 4 vCPUs (AMD EPYC).", "r²SCAN+rVV10 single point, 2 runs (68 atoms, 12 k-points, spin-polarised): 16 to 19 s each on 16 vCPUs (AMD EPYC).", "r²SCAN+rVV10 relaxation, 4 runs (68 atoms): from 14 s (18 k-points, 2 steps) to 48 s (12 k-points, 14 steps) on 16 vCPUs, summing to 1.9 min.", "r²SCAN+rVV10 single point with band energies, 2 runs (68 atoms, 18 k-points): 15 s (bands at 11 k-points) and 31 s (bands at 40 k-points) on 16 vCPUs (AMD EPYC).", "Together these used 56 vCPU-minutes."]}}